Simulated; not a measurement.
{"formula": "PbO", "space_group": "P4/nmm", "property": "spin–orbit splittings at the band edges", "method": {"name": "r²SCAN with spin–orbit coupling", "program": "dft", "known_error": "In our tests on 11 semiconductors with no atom heavier than tellurium, r²SCAN's split-off energies were typically 5% under the measured ones (in Carrier and Wei, arXiv:cond-mat/0403409), while its gaps are usually too narrow, and its spin splittings have had only one test against measurement (Sakano et al., arXiv:1205.3005)."}, "notes": ["The bands, and so the gap, were made self-consistent with spin–orbit coupling, with no atom moved.", "The crystal has an inversion, which with time reversal keeps every level twofold, so no band's spins are split.", "Coordinates of k are in the reciprocal axes of the conventional cell.", "The remaining notes are on the crystal's structure and ground state.", "The gap in r²SCAN+rVV10 is typically 20 to 30% too narrow, by our tests."], "structure": {"origin_choice": 2, "cell": {"a": 3.978, "c": 5.012}, "sites": [["Pb", "2c", 0.25, 0.25, 0.2363], ["O", "2a", 0.75, 0.25, 0]], "relaxed_in": "r²SCAN+rVV10", "starting_structure": "a measured one from the Crystallography Open Database"}, "values": {"r²SCAN_gap_without_the_coupling_eV": 1.53, "r²SCAN_gap_with_the_coupling_eV": 1.48, "valence_top_at": "near k = (0.05, 0.05, 0)", "conduction_bottom_at": "near k = (0.5, 0.49, 0)", "valence_spin_splitting_meV": 0, "valence_spin_splitting_coefficient_α_eV_Å": 0, "conduction_spin_splitting_meV": 0, "conduction_spin_splitting_coefficient_α_eV_Å": 0}, "measured": ["The measured band gap is 1.94 eV, an indirect gap, at 300 K, by optical absorption, on a single crystal, taken here to be of the form with space group P4/nmm (quoted by Neuberger, Report AD814147, 1967).", "A measured gap includes the effects of vibrations and of spin–orbit coupling, which usually narrow it, and an optical one is lower again by the exciton's binding. Where the gap is indirect, a value that isn't said to be direct or indirect may be the lowest direct gap.", "Measured: band gap 1.9 eV (litharge (α, tetragonal)).", "Measured: band gap 1.9 eV (tetragonal alpha-PbO, optical measurement).", "Measured: band gap 1.92 eV (α-PbO litharge, tetragonal)."], "ground_state": {"method": "r²SCAN+rVV10", "program": "dft", "energy_above_hull_meV_per_atom": 0, "magnetic_order": "none"}, "notes_on_the_results": {"notes": ["Without the coupling, neither edge is a threefold level that lies clear of the other bands, so no split-off energy is given."]}, "run_times": {"this_property": ["r²SCAN single point, 2 runs (4 atoms): 2 s (108 k-points) and 2 s (490 k-points) on 4 vCPUs.", "r²SCAN single point with band energies, 2 runs (4 atoms, 108 k-points): 2 s (bands at 13 k-points) and 3 s (bands at 89 k-points) on 4 vCPUs.", "r²SCAN+SOC single point with band energies (4 atoms, 108 k-points, with a search for the band edges): 23 s on 4 vCPUs (AMD EPYC).", "Together these used 2.1 vCPU-minutes."]}}